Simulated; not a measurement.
{"formula": "LaScHfIr2", "space_group": "I-4m2", "property": "relaxed structure and formation energy", "method": {"name": "r²SCAN", "program": "dft", "known_error": "On alloys and other crystals with few anions or none in our tests, it missed measured formation enthalpies by 0.05 eV per atom and volumes by 1.5% on average. Its competing phases and elements may have used any of our builds. Put on one zero, their energies agreed within 0.13 meV per atom in nine of ten, but about one magnetic run in fifty ended in another state."}, "notes": ["A learned potential took the relaxation's first steps, and DFT finished it. No distortion of lower symmetry was looked for, except any that an order of spins or orbitals brings, so the crystal may be unstable against one.", "The values with spin–orbit coupling rest on a further run, with no atom moved. All the others leave it out.", "The hull is built from a list of measured and predicted phases of these elements, in the same method. Most of those were relaxed by a learned potential and then loosely by DFT, which in a few left the potential's cell as it was.", "In our tests the cohesive energies of 22 transition metals missed by 0.4 eV per atom on average, and a compound carries its elements' errors in proportion.", "The states at the Fermi level are averaged over about 0.1 eV.", "Our list of phases has no other structure of this formula, so none was compared."], "values": {"formation_energy_eV_per_atom": -0.882, "energy_above_hull_meV_per_atom": 46, "cohesive_energy_eV_per_atom": 6.6, "band_gap_eV": 0.0, "states_at_fermi_level_per_eV_per_atom": 0.72, "unenhanced_sommerfeld_coefficient_mJ_per_K2_per_mol_of_atoms": 1.7, "density_g_per_cm3": 11.16, "volume_Å3_per_atom": 22.22, "magnetic_order": "none", "formation_energy_with_spin_orbit_eV_per_atom": -0.884, "band_gap_with_spin_orbit_eV": 0.0, "states_at_fermi_level_with_spin_orbit_per_eV_per_atom": 0.64, "dimensions_of_bonding": 3, "is_polar": false, "nearest_neighbours_Å": {"Ir–Ir": 2.66, "Hf–Ir": 2.69, "Sc–Ir": 2.69, "La–Ir": 3.38}, "neighbours": {"La": "8 Ir at 3.38 Å, 4 Sc at 3.62 Å and 4 Hf at 3.62 Å", "Sc": "4 Ir at 2.69 Å, 4 Hf at 3.11 Å and 4 La at 3.62 Å [distorted cuboctahedron]", "Hf": "4 Ir at 2.69 Å, 4 Sc at 3.11 Å and 4 La at 3.62 Å [distorted cuboctahedron]", "Ir": "1 Ir at 2.66 Å, 2 Sc at 2.69 Å, 2 Hf at 2.69 Å and 4 La at 3.38 Å"}, "lowest_mixture_of_other_formulas": [{"formula": "Sc2Hf2Ir3", "space_group": "R-3m", "share_of_atoms": 0.7, "formation_energy_eV_per_atom": -1.031, "structure_is_from": "Alexandria"}, {"formula": "La2Ir", "space_group": "Pnma", "share_of_atoms": 0.3, "formation_energy_eV_per_atom": -0.685, "structure_is_from": "Alexandria"}], "energy_above_that_mixture_meV_per_atom": 46}, "structure": {"cell": {"a": 4.393, "c": 11.513}, "sites": [["La", "2a", 0, 0, 0], ["Sc", "2c", 0, 0.5, 0.25], ["Hf", "2d", 0, 0.5, 0.75], ["Ir", "4e", 0, 0, 0.3847]], "relaxed_in": "r²SCAN", "before_relaxation": {"source": "a calculated one from the Alexandria database", "space_group": "I-4m2", "cell": {"a": 4.4, "c": 11.571}, "sites": [["La", "2a", 0, 0, 0], ["Sc", "2c", 0, 0.5, 0.25], ["Hf", "2d", 0, 0.5, 0.75], ["Ir", "4e", 0, 0, 0.3846]]}}, "notes_on_the_results": {"notes": ["The formation energy is relative to double hcp La, hcp Sc (ferromagnetic in r²SCAN, unlike the real metal; the moments lower that metal by about 40 meV per Sc atom), hcp Hf and fcc Ir.", "No lower state came from starting with parallel or opposed spins."]}, "run_times": {"relaxation_and_ground_state": ["The learned potential PET-MAD, first guess at the structure, which DFT may not use (5 atoms): 12 s on 4 vCPUs (AMD EPYC).", "r²SCAN single point, 8 runs: from 7 s (5 atoms, 288 k-points, light settings) to 37 s (10 atoms, 144 k-points, spin-polarised, light settings) on 4 vCPUs (AMD EPYC), summing to 2.3 min.", "r²SCAN single point (10 atoms, 144 k-points, spin-polarised, light settings): 17 s on 16 vCPUs (AMD EPYC).", "r²SCAN relaxation (5 atoms, 400 k-points, 6 steps): 18 s on 4 vCPUs (AMD EPYC).", "r²SCAN single point with band energies (5 atoms, 400 k-points, bands at 184 k-points): 22 s on 4 vCPUs (AMD EPYC).", "r²SCAN single point with density of states (5 atoms, 243 k-points, 1,944-point k-mesh for the density of states): 17 s on 4 vCPUs (AMD EPYC).", "r²SCAN+SOC single point with density of states (5 atoms, 243 k-points, 1,944-point k-mesh for the density of states): 18 s on 16 vCPUs (AMD EPYC).", "Together these used 23 vCPU-minutes."]}}